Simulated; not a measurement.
{"formula": "Na2BaCuV2O8", "space_group": "C2/c", "property": "electric field gradients and quadrupole couplings", "method": {"name": "r²SCAN+U (U = 3 eV on Cu and 1 eV on V)", "program": "dft", "known_error": "In our tests on 74 crystals, none a known magnet or with a U, 83 quadrupole couplings lay typically 10% from the measured ones, but small ones can be far off, and in four salts with nearly degenerate d orbitals Fe's Mössbauer splittings were mostly 1.6 to 3 times too large."}, "notes": ["The gradients are for atoms at rest. Vzz is the tensor's principal value of largest size. A coupling is the size of eQVzz/h, for the isotope's tabulated quadrupole moment Q (Stone, IAEA, INDC(NDS)-0833, 2021). A site's number counts its element's sites in the structure's order.", "The gradients are those of the magnetic state, whose order, uneven filling of the orbitals or slight distortion can give a site a gradient or an asymmetry that the structure's symmetry forbids. Where it makes a site's atoms differ, the largest is given. An NQR line leaves out the hyperfine field of that order, which would split it.", "The remaining notes are on the crystal's structure and ground state.", "In our tests on ten oxides and oxychlorides of divalent Cu, the gap in r²SCAN with a U missed measured ones by 0.4 eV on average, and was from 1.0 too narrow to 0.4 too wide.", "r²SCAN+U can choose the wrong magnetic order, or give one to a crystal that really has none."], "caution": "Some of these results are doubtful; see the notes after them.", "values": {"sites": {"Na": {"Vzz_1e21_V_per_m2": -0.95, "asymmetry": 0.24, "isotope": "23Na", "quadrupole_coupling_size_MHz": 2.38, "highest_NQR_line_MHz": 1.2}, "Ba": {"Vzz_1e21_V_per_m2": -11.6, "asymmetry": 0.07, "isotope": "137Ba", "quadrupole_coupling_size_MHz": 66.2, "highest_NQR_line_MHz": 33.1}, "Cu": {"Vzz_1e21_V_per_m2": -16.6, "asymmetry": 0.08, "Vzz_axis": "at 89° to its shortest bond (to O)", "isotope": "63Cu", "quadrupole_coupling_size_MHz": 88.5, "highest_NQR_line_MHz": 44.3}, "V": {"Vzz_1e21_V_per_m2": 1.28, "asymmetry": 0.93, "isotope": "51V", "quadrupole_coupling_size_MHz": 1.61, "highest_NQR_line_MHz": 0.313}, "O1": {"Vzz_1e21_V_per_m2": 5.0, "asymmetry": 0.18, "isotope": "17O", "quadrupole_coupling_size_MHz": 3.09, "highest_NQR_line_MHz": 0.922}, "O2": {"Vzz_1e21_V_per_m2": 1.65, "asymmetry": 0.63, "isotope": "17O", "quadrupole_coupling_size_MHz": 1.02, "highest_NQR_line_MHz": 0.287}, "O3": {"Vzz_1e21_V_per_m2": 4.09, "asymmetry": 0.44, "isotope": "17O", "quadrupole_coupling_size_MHz": 2.53, "highest_NQR_line_MHz": 0.734}, "O4": {"Vzz_1e21_V_per_m2": -1.37, "asymmetry": 0.93, "isotope": "17O", "quadrupole_coupling_size_MHz": 0.848, "highest_NQR_line_MHz": 0.227}}}, "structure": {"cell": {"a": 9.368, "b": 5.705, "c": 14.001, "beta": 92.7}, "sites": [["Na", "8f", 0.1612, 0.4285, 0.0883], ["Ba", "4e", 0, 0.8865, 0.25], ["Cu", "4a", 0, 0, 0], ["V", "8f", 0.1771, 0.422, 0.3715], ["O", "8f", 0.0547, 0.1984, 0.394], ["O", "8f", 0.1275, 0.3249, 0.9232], ["O", "8f", 0.1527, 0.1445, 0.5842], ["O", "8f", 0.1822, 0.472, 0.2531]], "relaxed_in": "r²SCAN+U (U = 3 eV on Cu and 1 eV on V)", "starting_structure": "a measured one from the Crystallography Open Database"}, "ground_state": {"method": "r²SCAN+U", "program": "dft", "energy_above_hull_meV_per_atom": 0, "magnetic_order": "ferromagnetic", "kind_of_order_is_decided_in_this_method": false}, "notes_on_the_results": {"notes": ["Among the atoms of Cu, Vzz lies along 2 different directions.", "By Löwdin's projections, Cu's d orbitals hold 9.23 electrons, and dxy + dx²−y² − (dxz + dyz)/2 − dz² is −0.68, with z along the axis of Vzz. These counts move charge from anions to cations, so they compare only between sites with like neighbours, and to about 0.03 electron. A positive imbalance makes Vzz more positive, but uneven p orbitals, which aren't counted, often outweigh it.", "Where the asymmetry is near 1, Vzz's sign and axis say little.", "The remaining notes are on the crystal's structure and ground state.", "The magnetic order is undecided, since the lowest states are too close to rank with confidence.", "The gap depends on the order: in r²SCAN+U and on the same k-points, another state, with opposed spins and no net moment, has a gap that is 0.15 eV wider.", "The electrons with a U may settle in several states, and this is the lowest that a search found in this cell."]}, "run_times": {"this_property": ["r²SCAN+U single point with electric field gradients (28 atoms, 128 k-points, spin-polarised): 45 s on 16 vCPUs (AMD EPYC).", "r²SCAN+U single point (28 atoms, 128 k-points, spin-polarised): 54 s on 16 vCPUs (AMD EPYC).", "Together these used 26 vCPU-minutes."]}}